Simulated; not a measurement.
{"formula": "CsTlGeBr4", "space_group": "I4mm", "property": "band gap", "method": {"name": "HSE06, without phonons or spin–orbit coupling, but for the values that name the coupling", "program": "dft", "known_error": "In our tests on 150 semiconductors to which it gave 1 to 4 eV, HSE06 missed the measured gap by 0.3 eV on average, and was up to about 1 eV too narrow in ionic ones."}, "notes": ["The change that spin–orbit coupling makes to the gap is from HSE06 made self-consistent with it.", "If this is a halide perovskite, its gap with the coupling is far too narrow: in our tests by 0.5 eV with germanium, and in static cubic cells by 1.1 to 2.1 with tin and 1.5 with lead.", "Coordinates of k are in the reciprocal axes of the conventional cell."], "structure": {"cell": {"a": 5.415, "c": 17.155}, "sites": [["Cs", "2a", 0, 0, 0], ["Tl", "2a", 0, 0, 0.2827], ["Ge", "2a", 0, 0, 0.6473], ["Br", "2a", 0, 0, 0.4659], ["Br", "2a", 0, 0, 0.7988], ["Br", "4b", 0, 0.5, 0.1467]], "relaxed_in": "r²SCAN+rVV10", "starting_structure": "a calculated one from the Alexandria database"}, "values": {"band_gap_eV": 1.64, "gap_type": "direct", "valence_top_at": "zone-boundary point k = (0.5, 0.5, 0)", "conduction_bottom_at": "zone-boundary point k = (0.5, 0.5, 0)", "least_direct_gap_eV": 1.64, "band_gap_with_spin_orbit_eV": 1.57, "least_direct_gap_with_spin_orbit_eV": 1.57}, "ground_state": {"method": "r²SCAN+rVV10", "program": "dft", "energy_above_hull_meV_per_atom": 54, "band_gap_eV": 1.27, "band_gap_with_spin_orbit_eV": 1.21, "magnetic_order": "none"}, "notes_on_the_results": {"notes": ["The valence bands are as high at the zone-boundary point k = (0.5, 0.5, 0.5), to within 0.01 eV."]}, "run_times": {"this_property": ["HSE06 single point with band energies, 2 runs (7 atoms, bands at 2 k-points): 7 s (3×3×3 k-mesh) and 19 s (75 k-points) on 16 vCPUs (Intel Xeon).", "HSE06+SOC single point with band energies (7 atoms, 3×3×3 k-mesh, bands at 2 k-points): 93 s on 16 vCPUs (Intel Xeon).", "Together these used 32 vCPU-minutes."]}}